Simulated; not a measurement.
{"formula": "YGe3", "space_group": "Cmcm", "property": "phonon-limited electrical resistivity", "method": {"name": "An attempt at harmonic phonons and their coupling to the electrons by linear response in r²SCAN, without spin–orbit coupling, and then at the Boltzmann equation, whose result our own script scales to the converged plasma energy", "program": "dft", "known_error": "In our tests, several metals that have been made had an imaginary phonon in PBEsol, and of the 48 that didn't, three had one in r²SCAN."}, "notes": ["The DFT code relaxed the crystal again in r²SCAN, where its volume is the same. Linear response gave its harmonic phonons and their coupling to the electrons, on a mesh that stands for a supercell 12 Å wide. The electrons' smearing of 0.4 eV, with which the phonons were calculated, can hide a weak charge-density wave. For the sums over the Fermi surface, the phonons and their coupling were interpolated onto a much denser mesh."], "caution": "Some of these results are doubtful; see the notes after them.", "structure": {"cell": {"a": 4.017, "b": 21.13, "c": 3.896}, "sites": [["Y", "4c", 0, 0.0838, 0.25], ["Ge", "4c", 0, 0.4622, 0.25], ["Ge", "4c", 0, 0.6904, 0.25], ["Ge", "4c", 0, 0.8074, 0.25]], "relaxed_in": "r²SCAN", "starting_structure": "a calculated one from the Materials Project"}, "values": {"resistivity_300K_microohm_cm": null}, "ground_state": {"method": "r²SCAN", "program": "dft", "energy_above_hull_meV_per_atom": 43, "magnetic_order": "none"}, "notes_on_the_results": {"notes": ["No value is given. In r²SCAN it has an imaginary harmonic phonon, of 5.9i meV at q = (0.2, 1, 0) in the reciprocal axes of the cell that is given. The crystal may distort, or be held by its atoms' own motion, or the functional may be wrong. In that phonon, Ge has 98% of the atoms' mean square displacement. That displacement is 98% along a. Of the mean square motion between Ge and its nearest neighbours (Ge), nearly all is across the bonds. The run stops at the first phonon past about 2.5i meV, so any that it hadn't reached may be more strongly imaginary. There were 2 runs, in which the phonons' mesh, the k-points and the Fermi surface's mesh stood for supercells of the following widths. At 12, 35 and 94 Å, some phonons came out imaginary between the calculated wavevectors, and λ was 0.69. At 15, 29 and 117 Å, a calculated phonon was imaginary, at 5.9i meV. The last run that gave numbers is the one at 12, 35 and 94 Å.", "The run's numbers follow all the same. They may be far off.", "By the Boltzmann equation, phonons give a perfect crystal 34.5 μΩ cm at 300 K, as the inverse of its mean conductivity. It is 27.6 along a, 90.4 along b and 25.3 along c.", "Carriers, in r²SCAN: a plasma energy of 5.27 eV, 0.29 states per eV per atom at the Fermi level, and a root mean square speed of 0.86 × 10⁶ m/s. The plasma energy is a root mean square over directions. It is 6.02 along a, 2.77 along b and 6.28 along c.", "Scattering: λ = 0.69, and λ_tr = 0.89 with each collision counted by how much it turns the current. Half of λ_tr comes from phonons under 11.4 meV. The lifetime, by Drude's formula, is 5.10 fs.", "In μΩ cm, the resistivity is 1207 λ_tr over the square of the plasma energy in eV, times 0.98 for how fully 300 K excites the phonons, and times 0.91 for the rest: the current favours the states that scatter least, and the bands change within kT of the Fermi level. With only the temperature and the phonons' excitation changed, as in Ziman's formula, it rises by 0.349% per K at 300 K, and falls to 6.7 μΩ cm at 77 K, where that formula errs high. Half of the resistivity at 77 K comes from phonons under 10.6 meV.", "The mean free path, weighted by the current, is 4.96 nm. A square wire 8 nm wide along c, the best of three directions at right angles, would have 38.1 μΩ cm, if its walls scatter every electron diffusely. Wires in other directions may differ: in our two tests on cubic metals, they gave up to 7% more in NiAl, and about twice as much in ReO₃.", "By Drude's formula, the resistivity is scaled from the plasma energy on the Fermi surface's mesh to the converged one. The mean free path isn't scaled, and its change with the mesh isn't given. With an eighth of the points on the mesh for the Fermi surface, the resistivity comes out 7% lower, and changes by up to 9% along single directions, and the wire's differs by 1%. That is usually mostly the coarser mesh's own error, and no error bar. The full mesh's density of states is within 3% of the converged one. These numbers are from the run at 12, 35 and 94 Å. The phonons were calculated directly at none of the wavevectors that would double the primitive cell, so an instability there could be missed. The usual correction of the interpolated phonons, from the Fermi surface's mesh, couldn't be had, so they are interpolated plainly, which can put λ a fifth or more off."]}, "run_times": {"this_property": ["r²SCAN single point, 2 runs (8 atoms): 7 s (60 k-points) and 20 s (528 k-points) on 4 vCPUs (AMD EPYC).", "r²SCAN relaxation (8 atoms, 270 k-points, 5 steps): 11 s on 16 vCPUs (AMD EPYC).", "r²SCAN DFPT electron–phonon coupling with its ground state, Boltzmann resistivity and Eliashberg equations (8 atoms, 243 k-points, 9-point q-mesh, 4,608-point fine k- and q-mesh): 41 min on 60 vCPUs (Intel Xeon).", "r²SCAN DFPT electron–phonon coupling with its ground state, Boltzmann resistivity and Eliashberg equations, stopped early after an imaginary phonon (8 atoms, 160 k-points, 20-point q-mesh): 7.0 min on 60 vCPUs (Intel Xeon).", "Together these used 49 vCPU-hours."]}}